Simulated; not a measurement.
{"formula": "Ta5Al", "space_group": "Cmmm", "property": "orbital make-up of the electronic states", "method": {"name": "r²SCAN, with Löwdin's projections of the states", "program": "our DFT code", "known_error": "In our tests on 61 crystals, our DFT code and VASP agreed within 0.05 eV on a centre and 1 point on a share nine times in ten, but another choice of orbitals often changes a share by 10 to 60% of itself, and typically moves a centre by 0.1 eV, or by 0.3 for an early metal's d and 0.7 for a metal's p."}, "notes": ["Our DFT code projects the states on free atoms' orbitals, made orthogonal by Löwdin's method, and our own script averages over energy, so counts and shares are approximate.", "A shell's centre is the mean energy of the middle 80% of its filled states, over all its element's atoms, and its marks are the means around their 10% and 90% points. Its count includes its share of the bonds, so a formally empty shell has one too.", "Energies are from the Fermi level, and states are counted down to −17 eV. A shell may have gaps between its marks, so its centre is a mean and needn't be a level. Weight in a distant band can pull a mark far out, and the centre too.", "Densities of states are of both spins, and are converged to about 5%, except beside narrow peaks and in dips. Those at the Fermi level are averaged over about 0.1 eV, so beside a steep edge they take in its tail.", "The rest of the states lies in shells that aren't named, such as most elements' outer s, or in no orbital, as between the atoms. Most metals' empty p shells aren't projected on, so their neighbours' counts and shares take in part of that weight.", "These states are calculated without spin–orbit coupling, which would split Ta 5d."], "structure": {"cell": {"a": 4.52, "b": 13.63, "c": 3.437}, "sites": [["Ta", "2a", 0, 0, 0], ["Ta", "4i", 0, 0.3311, 0], ["Ta", "4j", 0, 0.1611, 0.5], ["Al", "2c", 0.5, 0, 0.5]], "relaxed_in": "r²SCAN", "starting_structure": "a calculated one from the Alexandria database"}, "values": {"filled_shells": {"Ta 5d": {"electrons_per_atom": 4.0, "centre_eV": -1.82, "lower_mark_eV": -4.0, "upper_mark_eV": -0.4}, "Al 3p": {"electrons_per_atom": 2.4, "centre_eV": -2.83, "lower_mark_eV": -5.8, "upper_mark_eV": -0.5}}, "states_at_the_fermi_level_per_eV_per_atom": 0.93, "mean_states_per_eV_per_atom_in_ranges_from_the_fermi_level": {"−1.5 to 0 eV": 1.23, "−0.3 to 0 eV": 1.15, "0 to 0.3 eV": 0.72, "0 to 1.5 eV": 0.55}, "shares_at_the_fermi_level_percent": {"Ta 5d": 79, "Al 3p": 7, "the rest": 14}, "states_at_the_fermi_level_per_eV_per_atom_of_its_element": {"Ta 5d": 0.88, "Al 3p": 0.37}}, "ground_state": {"method": "r²SCAN", "program": "our DFT code", "energy_above_hull_meV_per_atom": 72, "magnetic_order": "none"}, "notes_on_the_results": {"notes": ["Within 1.5 eV of the Fermi level the density of states, per eV and atom and averaged over about 0.1 eV, is highest (1.41) at −0.65 eV. It stays above half of that from −2.28 to +0.18 eV, which reaches beyond those 1.5 eV. Within 1.5 eV of the Fermi level it is lowest (0.36) at +1.20 eV."]}, "run_times": {"this_property": ["Our DFT code, r²SCAN single point with density of states (6 atoms, 640 k-points, 4,275-point k-mesh for the density of states): 19 s on 16 vCPUs (AMD EPYC)."]}}